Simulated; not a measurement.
{"step": "CNH* → CN* + H*", "face": "hexagonal MoSi₂(10-11)", "about": "Part of a network of reactions for the thermal atomic layer deposition of MoSi2 on itself. The slab was cut from the crystal at rev-vdW-DF2's lattice (a = 4.612, c = 6.600 Å), and is 6.8 Å thick, with its lowest 45% of atoms held and Si outermost. In rev-vdW-DF2 it had the lowest surface energy, by only 0.7%, of 24 endings of 6 low-index faces that aren't polar, each in its smallest cell, at chemical potentials midway between those of the film's equilibria with its two neighbouring solids. In rev-vdW-DF2's tests of this slab with Cl, CO and an adatom, a finer k-mesh than the energies' moved an energy of adsorption by up to 0.02 eV (1.5%), a wider cell (where the site was the same) by 0.02 eV (1.3%), and more held layers by 0.03 eV (2.0%), where the percentages are of those energies' mean size. The solid MoSi2 of a cycle's reactions is the usual form, against which this one's static energy is +0.028 eV an atom in rev-vdW-DF2. The film is taken to be this form of the crystal, though it may grow in another, or be amorphous.", "method": "Plane-wave PAW DFT in our DFT code. rev-vdW-DF2 made the structures and vibrations, from starts that learned potentials proposed, and r²SCAN+rVV10, optB88-vdW and RPBE are single points on those structures. optB88-vdW is close kin to rev-vdW-DF2, so their agreement shows little, and RPBE has no dispersion, so it binds large fragments too weakly. A star marks what is adsorbed. Each fragment is alone in its cell on a clean face, where a film that grows is crowded and rough. Energies are electronic, with no zero-point energy unless they say so. The slab is Mo18Si42, with its lowest 27 atoms held, in a cell of 1.07 nm² by 22.5 Å, with a dipole correction. Its k-mesh is 2×2 shifted for structures and 3×3 for energies, which are extrapolated from a Gaussian smearing of 0.2 eV. Each energy had a search for lower electronic states. rev-vdW-DF2's also tested for a magnet, and the other methods have spin only where it found one. Wavenumbers are with the slab held still, so by the reduced mass the stretch of a bond to one of its atoms is too low, by up to about half where that atom is much the lighter. Reactants and products are each at their lowest found, and apart, from runs that aren't among those timed here. Atoms count as bonded within 1.22 times the sum of their covalent radii plus 0.1 Å, and hollows of different stacking aren't told apart.", "search": "The learned potential PET-MAD began 18 scans and 40 guesses with the bonds half made, and refined the lowest, which it also tried at 24 other places. Another learned potential climbed from 32 copies of the lowest tops. DFT tried 1 of the lowest paths, and a lower one may exist. Moves between sites and conformers are taken to be faster than the step. One calculator jumped between all these structures, which is the likely cause of any warning on its trajectory's energy.", "known_errors": ["Against 15 barriers of small molecules on Ru, Rh, Ir and NiAl, derived from measurements (three are those of functionals that match molecular beams, one of them RPBE), the mean absolute error was 0.41 eV (46% of the mean size) in rev-vdW-DF2, 0.50 (55%) in r²SCAN+rVV10, 0.35 (39%) in optB88-vdW and 0.16 (18%) in RPBE. On average rev-vdW-DF2 put the 7 from the gas 0.56 eV (77%) too low, the 5 splittings on the surface 0.29 eV (31%) too low and the 3 recombinations 0.28 eV (22%) too high. In rev-vdW-DF2, 29 differences between them of over 0.2 eV (0.87 on average) were 58% off, and 86% had the right sign. So rev-vdW-DF2 missed our pass mark (0.2 eV and 25%, with differences under 50% off and 85% right in sign). RPBE met it. Trends between faces are barely tested. No measured case had a halogen, a precursor or a large ligand, or was on Mo or a silicide.", "A random 162 steps were searched again on PET-MAD alone, about three times as hard and from another seed. In rev-vdW-DF2 its top was over 0.1 eV lower (about 14% of a typical barrier) in 24, and that much higher in 11. Only 10 of the lower ones were converged saddles that lead to the products, and those were at most 0.5 eV lower.", "As a test of the program alone, VASP made r²SCAN+rVV10 single points on the same structures for 1099 steps of smaller fragments without spin. Its barriers differed from our DFT code's by a mean 0.004 eV (0.6% of their mean size), and by at most 0.03."], "outcome": "The top is a saddle that was converged on DFT's forces, with a negative curvature along its mode. DFT relaxations from its two sides gave the structures before and after it. Those could stop at 0.05 eV/Å, so either may be a shelf and no true minimum.", "top_above_the_reactants_eV": {"rev-vdW-DF2": 1.18, "r²SCAN+rVV10": 1.31, "optB88-vdW": 1.23, "RPBE": 1.21, "range": "0.13 eV, 11% of their mean size (0.13 eV without RPBE)"}, "reaction_energy_eV": {"rev-vdW-DF2": -0.02, "r²SCAN+rVV10": -0.06, "optB88-vdW": -0.11, "RPBE": -0.2, "range": "0.18 eV, of values near zero (0.09 eV without RPBE)", "signs": "too near zero to tell"}, "rates": {"about": "By transition-state theory, at kT/h over the highest in free energy of the top and the two sides, with no tunnelling, diffusion or count of equivalent paths. Where two fragments meet, a constant is per site, and is to be multiplied by both coverages. The adsorbate's atoms vibrate harmonically on a rigid slab, with imaginary modes and those under 50 cm⁻¹ raised to that, which understates the entropy of what is loosely bound.", "°C": [200, 300, 400], "forward": {"rev-vdW-DF2_zero_point_change_to_the_top_eV": -0.22, "rev-vdW-DF2_prefactor_over_the_top_at_300_°C_per_s": "1.1e+13", "log10_rate_constant_per_s": {"rev-vdW-DF2": [2.7, 4.6, 5.9], "r²SCAN+rVV10": [1.3, 3.4, 4.9], "optB88-vdW": [2.2, 4.1, 5.5], "RPBE": [2.4, 4.3, 5.7], "range": [1.4, 1.2, 1.0], "range_without_RPBE": [1.4, 1.2, 1.0]}}, "backward": {"rev-vdW-DF2_zero_point_change_to_the_top_eV": -0.07, "rev-vdW-DF2_prefactor_over_the_top_at_300_°C_per_s": "3.3e+12", "log10_rate_constant_per_s": {"rev-vdW-DF2": [0.3, 2.5, 4.0], "r²SCAN+rVV10": [-1.5, 1.0, 2.7], "optB88-vdW": [-1.1, 1.3, 3.0], "RPBE": [-1.8, 0.7, 2.5], "range": [2.1, 1.8, 1.5], "range_without_RPBE": [1.8, 1.5, 1.3]}}}, "in_rev-vdW-DF2": {"apart": {"CNH*": "C to 1 Mo and 2 Si; N to 1 Mo and 1 Si", "CN*": "C to 1 Mo and 1 Si; N to 1 Si", "H*": "H to 1 Mo and 1 Si"}, "along_the_path": {"before": {"eV_against_the_top_on_the_structures_mesh": -1.18, "parting_N2–H3_Å": 1.03, "bonded": "C to 1 Mo and 2 Si; N to 1 Mo and 1 Si"}, "top": {"eV_against_the_top_on_the_structures_mesh": 0.0, "parting_N2–H3_Å": 1.52, "bonded": "C to 1 Mo and 2 Si; N to 1 Mo and 1 Si; H to 1 Mo"}, "after": {"eV_against_the_top_on_the_structures_mesh": -0.39, "parting_N2–H3_Å": 2.33, "bonded": "C to 1 Mo and 2 Si; N to 1 Mo and 1 Si; H to 2 Mo and 1 Si"}}, "at_the_top": {"bonds_to_the_slab_Å": {"C1–Si(s)": [1.89, 1.9], "C1–Mo(s)": [2.24], "N2–Si(s)": [1.79], "N2–Mo(s)": [2.28], "H3–Mo(s)": [1.98]}, "own_bonds_Å": {"C1–N2": 1.37}, "bader_charge_e": -2.38, "bader_charges_e": {"C1": -0.98, "N2": -1.41, "H3": 0.01}, "work_function_eV": {"clean": 5.07, "with_it": 5.03}, "d_band_centre_of_the_bonded_atoms_when_clean_eV": -0.28, "largest_move_of_a_slab_atom_Å": 0.44, "wavenumbers_cm-1": "1247i 364 433 516 549 642 780 969 1163", "structure_Å": "C1 0.00 0.00 0.15; N2 -1.24 0.55 0.32; H3 -1.28 2.00 -0.15; Mo(s) -0.43 1.16 -1.73; Si(s) 0.53 -1.35 -1.06; Si(s) 1.60 1.03 0.14; Si(s) -2.65 -0.17 -0.52"}}, "notes_on_the_results": {"doubts": ["CN* moves an atom of the slab by 0.99 Å, so it doesn't simply lie on the face as that was cut."]}, "run_times": ["a search for a fragment's poses with the learned potential PET-MAD (63 atoms): 188 s on 16 vCPUs (Intel Xeon).", "a search for a step's saddles with the learned potential PET-MAD (63 atoms): 376 s on 16 vCPUs (AMD EPYC).", "rev-vdW-DF2 search for a saddle and its ends in our DFT code, with the learned potential PET-MAD choosing the steps (63 atoms): 299 s on 16 vCPUs (AMD EPYC).", "rev-vdW-DF2 relaxation of a slab in our DFT code (60 atoms): 35 s on 16 vCPUs (Intel Xeon).", "rev-vdW-DF2 single point on a slab in our DFT code, with a search for lower electronic states, 3 runs (60 to 63 atoms): 17 to 396 s each on 16 vCPUs (AMD EPYC, Intel Xeon).", "r²SCAN+rVV10 single point on a slab in our DFT code, with a search for lower electronic states, 2 runs (60 to 63 atoms): 61 to 281 s each on 16 vCPUs (AMD EPYC, Intel Xeon).", "optB88-vdW single point on a slab in our DFT code, with a search for lower electronic states, 2 runs (60 to 63 atoms): 21 to 101 s each on 16 vCPUs (AMD EPYC, Intel Xeon).", "RPBE single point on a slab in our DFT code, with a search for lower electronic states, 2 runs (60 to 63 atoms): 34 to 58 s each on 16 vCPUs (Intel Xeon).", "searches for saddles and their ends with a learned potential, and not DFT (63 atoms): 14 s on one shared H100.", "rev-vdW-DF2 force constants of an adsorbate by finite differences in our DFT code (63 atoms): 538 s on 16 vCPUs (Intel Xeon)."]}